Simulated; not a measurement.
{"formula": "SmEr3S6", "space_group": "P2_1/m", "property": "lattice thermal conductivity", "of": {"temperature_K": 600}, "method": {"name": "the phonons' Boltzmann equation with three-phonon, four-phonon and isotope scattering, and wave-like tunnelling between branches, on forces from r²SCAN", "program": "Our DFT code, phono3py 4.13 and FourPhonon 1.3, with our own scripts for the force constants", "known_error": "In our test of r²SCAN near 300 K on 44 crystals that are bonded in three dimensions, it lay typically 13% above single crystals' measured values and 50% above polycrystals', and one in ten was off by a factor of 2."}, "notes": ["The crystal is taken as perfectly ordered, and any mixing of its elements on one kind of site, as in a solid solution, would usually lower the conductivity, and greatly if their masses differ widely.", "The conductivity is a mean over directions, for the perfect lattice as it is at 0 K, whether or not that survives to this temperature.", "The force constants were fitted to the forces in 70 randomly displaced supercells, with Born charges found by perturbation theory in our DFT code with r²SCAN.", "The strongest bonds set the cubic forces' share, which says little of a loosely held atom.", "The carriers' medians are weighted by the heat that each mode carries, and that of the free path needn't be the product of the other two. These medians follow whichever modes still carry the heat, so more scattering can raise them.", "Branches are counted from the lowest at each wavevector.", "The phonons' mesh has 325 wavevectors, and a listed mode's share of the heat is that of all its equivalent wavevectors together. The modes nearest Γ also stand for the longer waves that the mesh misses, so their shares, and those of the lowest frequencies, depend on the mesh.", "Tunnelling between branches is in the conductivity, and is left out of the shares of the heat and of the medians.", "An element's sites are numbered in the order in which the structure lists them.", "Wavevectors q are in the reciprocal axes of the conventional cell.", "Our tests of these vibrations against measurement had no crystal with a partly filled 4f shell in the core.", "The remaining notes are on the crystal's structure and ground state.", "Sm and Er are calculated as trivalent, with their 4f electrons held in the core, so those moments and levels are left out. Their PAW files are pslibrary's, regenerated with an added f projector that was set by agreement with VASP.", "Sm's empty 4f level may really lie below the conduction band, and narrow the gap.", "The gap in r²SCAN is typically 20 to 30% too narrow, by our tests."], "values": {"conductivity_W_per_m_K": 1.8, "conductivity_by_axis_W_per_m_K": {"a": 1.3, "b": 2.2, "c": 1.7}, "principal_conductivities_W_per_m_K": [1.3, 1.8, 2.2], "isotopically_pure_conductivity_W_per_m_K": 1.8, "conductivity_in_100_nm_grains_W_per_m_K": 1.4, "conductivity_by_axis_within_one_100_nm_grain_W_per_m_K": {"a": 1.0, "b": 1.8, "c": 1.3}, "frequency_below_which_heat_is_carried_in_100_nm_grains_cm-1": {"50%": 53, "90%": 110}, "percent_of_heat_by_the_lowest_three_branches_in_100_nm_grains": 51, "lattice_thermal_diffusivity_mm2_per_s": 1.0, "isochoric_heat_capacity_MJ_per_m3_K": 1.77, "heat_carriers": {"median_free_path_nm": 17, "median_speed_km_per_s": 2.2, "median_lifetime_ps": 7.9, "percent_of_heat_capacity_that_carries_half_the_heat": 0.87}, "frequency_below_which_heat_is_carried_cm-1": {"50%": 43, "90%": 101}, "percent_of_heat_by_frequency_cm-1": {"0 to 20": 9, "20 to 40": 36, "40 to 60": 22, "60 to 80": 12, "80 to 100": 10, "100 to 120": 4, "120 to 140": 2, "over 140": 4}, "percent_of_heat_by_branch": {"1": 16, "2": 21, "3": 22, "4": 4, "5": 3, "6": 4, "7 to 60": 29}, "modes_that_carry_the_most_heat": [{"branch": 3, "at": "q = (0, 0, 1/5)", "equivalent_wavevectors": 2, "frequency_cm-1": 31, "speed_km_per_s": 4.8, "lifetime_ps": 31, "percent_of_heat": 4.7}, {"branch": 3, "at": "q = (0, 1/13, 0)", "equivalent_wavevectors": 2, "frequency_cm-1": 31, "speed_km_per_s": 4.6, "lifetime_ps": 24, "percent_of_heat": 3.6}, {"branch": 3, "at": "q = (1/5, 0, 0)", "equivalent_wavevectors": 2, "frequency_cm-1": 30, "speed_km_per_s": 4.5, "lifetime_ps": 20, "percent_of_heat": 2.7}, {"branch": 3, "at": "q = (0, 1/13, 1/5)", "equivalent_wavevectors": 4, "frequency_cm-1": 42, "speed_km_per_s": 4.3, "lifetime_ps": 11, "percent_of_heat": 2.5}, {"branch": 1, "at": "q = (0, 0, 1/5)", "equivalent_wavevectors": 2, "frequency_cm-1": 16, "speed_km_per_s": 2.5, "lifetime_ps": 48, "percent_of_heat": 2.0}, {"branch": 2, "at": "q = (0, 1/13, 1/5)", "equivalent_wavevectors": 4, "frequency_cm-1": 24, "speed_km_per_s": 2.6, "lifetime_ps": 25, "percent_of_heat": 2.0}, {"branch": 3, "at": "q = (1/5, 1/13, 0)", "equivalent_wavevectors": 4, "frequency_cm-1": 39, "speed_km_per_s": 4.0, "lifetime_ps": 10, "percent_of_heat": 1.9}, {"branch": 2, "at": "q = (1/5, 1/13, 0)", "equivalent_wavevectors": 4, "frequency_cm-1": 25, "speed_km_per_s": 2.6, "lifetime_ps": 23, "percent_of_heat": 1.9}], "heat_capacity_weighted_anharmonic_linewidth_percent_of_frequency": 3.8, "cubic_forces_at_classical_thermal_displacements_percent_of_harmonic": 24, "four_phonon_percent_of_heat_carrying_phonons_scattering": 8, "tunnelling_percent_of_conductivity": 15}, "structure": {"cell": {"a": 10.965, "b": 3.933, "c": 11.23, "beta": 108.84}, "sites": [["Sm", "2e", 0.0475, 0.25, 0.1938], ["Er", "2e", 0.1613, 0.25, 0.5858], ["Er", "2e", 0.4384, 0.25, 0.3324], ["Er", "2e", 0.681, 0.25, 0.0023], ["S", "2e", 0.1159, 0.25, 0.9633], ["S", "2e", 0.3955, 0.25, 0.56], ["S", "2e", 0.4775, 0.25, 0.1122], ["S", "2e", 0.738, 0.25, 0.7733], ["S", "2e", 0.8046, 0.25, 0.2511], ["S", "2e", 0.9183, 0.25, 0.5949]], "relaxed_in": "r²SCAN", "starting_structure": "a calculated one from the Materials Project"}, "ground_state": {"method": "r²SCAN", "program": "our DFT code", "energy_above_hull_meV_per_atom": 0, "magnetic_order_without_4f_moments": "none"}, "notes_on_the_results": {"notes": ["The direction of the lowest principal value lies 2° from a.", "The conductivity would be 8% higher without four-phonon scattering, and 1% lower in the relaxation-time approximation.", "Our own correction for the longest sound waves, which phono3py's mesh samples poorly, gives 12% of the conductivity.", "The grains' walls are taken to scatter every phonon. The conductivity in grains includes 0.26 W/(m K) of tunnelling, which was calculated again with the walls' scattering added to the modes' widths. The values by axis within one grain include tunnelling.", "Tunnelling isn't calculated again for the mean values without four-phonon scattering and with one isotope of each element, but is held at 0.26 W/(m K).", "By the fitted force constants, the lowest optical mode at Γ is 41 cm⁻¹, moving the atoms mostly along b, with 79% of its kinetic energy on Er (44% on Er1 and 21% on Er3) and 19% on S; and the lowest mode of the waves that double the cell, at q = (1/2, 0, 0), is 27 cm⁻¹, moving the atoms mostly along b, with 57% of its kinetic energy on Er (51% on Er1), 22% on Sm and 21% on S. Under 40 cm⁻¹ the fit can be off by tens of cm⁻¹, and can hide a weak instability. A mode can be low because its atoms are heavy, so these shares needn't show which atom is held most loosely.", "The 4f levels of Er and Sm, which scatter phonons and hold heat in a real crystal, are left out.", "A separate calculation of its harmonic spectrum, by frozen waves, found no imaginary mode at its own wavevectors."]}, "run_times": {"this_property": ["Drawing of randomly displaced supercells: 2 s on 4 vCPUs (AMD EPYC).", "Our DFT code, r²SCAN single point, 74 runs: from 14 s (60 atoms, 5 k-points) to 60 s (100 atoms, 12 k-points) on 16 vCPUs (AMD EPYC), summing to 31 min.", "Our DFT code, r²SCAN DFPT permittivity and Born charges with their ground state (20 atoms, 48 k-points, 336-point k-mesh for the field's response in a reduced basis): 8.6 min on 16 vCPUs (AMD EPYC).", "phono3py and FourPhonon, phonon Boltzmann transport with three-phonon scattering and randomly sampled four-phonon processes, after a fit of force constants to given forces (20 atoms, 325 three-phonon q-points): 6.6 min on 16 vCPUs (AMD EPYC).", "Together these used 12 vCPU-hours."]}}